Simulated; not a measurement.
{"formula": "SrMgZnSn2", "space_group": "I-4m2", "property": "Bader charges", "method": {"name": "r²SCAN, with Bader's analysis of the density", "program": "our DFT code", "known_error": "In our tests on over 100 crystals, our DFT code's and VASP's mean charges of an element differed by 0.01 e in the median, and by about 0.3 e at most, in perchlorates, where our DFT code's match a calculation with all the electrons."}, "notes": ["A Bader charge is not an oxidation state: in a salt it's usually smaller, and in an alloy it also counts how the atoms share the space.", "Our own script averages the atoms' charges, and gives any maximum of the density on a bond between two like atoms of a non-metal or metalloid to those atoms.", "Electrons between the atoms, as in an electride, count as an atom's unless the density has a maximum there.", "The values leave out spin–orbit coupling."], "values": {"mean_charges_e": {"Sr": 1.41, "Mg": 1.5, "Zn": -0.11, "Sn": -1.4}, "mean_basin_volumes_Å3": {"Sr": 21.7, "Mg": 7.5, "Zn": 21.7, "Sn": 40.5}}, "structure": {"cell": {"a": 4.683, "c": 12.017}, "sites": [["Sr", "2a", 0, 0, 0], ["Mg", "2c", 0, 0.5, 0.25], ["Zn", "2d", 0, 0.5, 0.75], ["Sn", "4e", 0, 0, 0.3806]], "relaxed_in": "r²SCAN", "starting_structure": "a calculated one from the Alexandria database"}, "ground_state": {"method": "r²SCAN", "program": "our DFT code", "energy_above_hull_meV_per_atom": 56, "magnetic_order": "none"}, "notes_on_the_results": {"notes": ["The remaining notes are on the crystal's structure and ground state.", "The crystal lies 56 meV per atom above another structure of this formula, one from OQMD in space group P4/nmm."]}, "run_times": {"this_property": ["Our DFT code, r²SCAN single point with Bader charges (5 atoms, 800 k-points): 22 s on 4 vCPUs (Intel Xeon)."]}}